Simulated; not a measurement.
{"formula": "C10H12AgN7O3", "space_group": "P-1", "property": "effective masses", "method": {"name": "r²SCAN+rVV10 without spin–orbit coupling or phonons, as the bare bands' conductivity masses, averaged over each edge's carriers at 300 K", "program": "The DFT code and BoltzTraP2 26.3.1"}, "notes": ["A carrier's mass is the harmonic mean over directions.", "The distance to the next band is the least at one k-point, among the states within 0.1 eV of the edge.", "A density-of-states mass gives the effective density of states at 300 K, and can lie under the conductivity mass where a band isn't parabolic.", "Values are capped at 50 mₑ. A heavier mass is only rough, and the interpolation's noise can make it far too light.", "Coordinates of k are in the reciprocal axes of the conventional cell.", "The remaining notes are on the crystal's structure and ground state.", "r²SCAN+rVV10 puts Cu's and Ag's filled d levels too high, so such a compound's gap is typically 0.6 to 1.1 eV too narrow, and can close."], "caution": "Some of these results are doubtful; see the notes after them.", "values": {"electron_mass_mₑ": 48, "electron_masses_by_direction_mₑ": {"at 15° from [1−10]": 25, "at 14° from a": "over 50", "at 5° from the normal to the ab plane": "over 50"}, "electron_density_of_states_mass_mₑ": 14, "effective_density_of_conduction_states_at_300_K_per_cm3": 1.3e+21, "conduction_bottom_at": "zone-boundary point k = (0.5, 0.5, 0)", "distance_to_the_next_conduction_band_eV": 0.09, "hole_mass_mₑ": 7.3, "hole_masses_by_direction_mₑ": {"at 4° from [1−10]": 2.7, "at 9° from [01−1]": 25, "at 11° from [111]": "over 50"}, "hole_density_of_states_mass_mₑ": 9.1, "effective_density_of_valence_states_at_300_K_per_cm3": 6.8e+20, "valence_top_at": "zone-boundary point k = (0, 0.5, 0)", "distance_to_the_next_valence_band_eV": 0.07}, "structure": {"cell": {"a": 8.719, "b": 9.079, "c": 9.661, "alpha": 69.99, "beta": 84.59, "gamma": 61.75}, "sites": [["Ag", "2i", 0.1706, 0.2229, 0.0902], ["C", "2i", 0.0785, 0.2442, 0.5354], ["C", "2i", 0.0752, 0.7683, 0.4383], ["C", "2i", 0.0794, 0.8012, 0.6612], ["C", "2i", 0.1508, 0.2248, 0.4051], ["C", "2i", 0.3224, 0.3524, 0.8053], ["C", "2i", 0.3416, 0.7853, 0.7485], ["C", "2i", 0.3774, 0.0657, 0.8499], ["C", "2i", 0.4204, 0.7677, 0.8905], ["C", "2i", 0.434, 0.3418, 0.6932], ["C", "2i", 0.4774, 0.8216, 0.3277], ["O", "2i", 0.0962, 0.7849, 0.0773], ["O", "2i", 0.1353, 0.5399, 0.0538], ["O", "2i", 0.2684, 0.5293, 0.2391], ["N", "2i", 0.0742, 0.2017, 0.3063], ["N", "2i", 0.1548, 0.7901, 0.5347], ["N", "2i", 0.1675, 0.6168, 0.1254], ["N", "2i", 0.1632, 0.8143, 0.7623], ["N", "2i", 0.2947, 0.2158, 0.8857], ["N", "2i", 0.3426, 0.9312, 0.9238], ["N", "2i", 0.4951, 0.0412, 0.7482], ["H", "2i", 0.1368, 0.7598, 0.3363], ["H", "2i", 0.1395, 0.2663, 0.6132], ["H", "2i", 0.1101, 0.8186, 0.8603], ["H", "2i", 0.2725, 0.2285, 0.376], ["H", "2i", 0.255, 0.4703, 0.8368], ["H", "2i", 0.2414, 0.955, 0.9887], ["H", "2i", 0.3466, 0.8947, 0.6576], ["H", "2i", 0.379, 0.8435, 0.4073], ["H", "2i", 0.4075, 0.6668, 0.9851], ["H", "2i", 0.4223, 0.6638, 0.7228], ["H", "2i", 0.4558, 0.4529, 0.6294], ["H", "2i", 0.4403, 0.2762, 0.1202]], "relaxed_in": "r²SCAN+rVV10", "starting_structure": "a measured one from the Crystallography Open Database"}, "ground_state": {"method": "r²SCAN+rVV10", "program": "dft", "energy_above_hull_meV_per_atom": 317, "magnetic_order": "none"}, "notes_on_the_results": {"notes": ["Electrons, whose edge lies at the zone-boundary point k = (0.5, 0.5, 0): 25.4 mₑ at 15° from [1−10], 62 at 14° from a and 160 at 5° from the normal to the ab plane, with a harmonic mean of 48.4. Their density-of-states mass, with all bands and valleys, is 13.6 mₑ. At the edge's own wavevector, the next band lies 0.20 eV higher. Among the states within 0.1 eV of the edge, that vertical distance falls to about 0.09 eV.", "Holes, whose edge lies at the zone-boundary point k = (0, 0.5, 0): 2.72 mₑ at 4° from [1−10], 25.0 at 9° from [01−1] and 300 at 11° from [111], with a harmonic mean of 7.31. Their density-of-states mass, with all bands and valleys, is 9.06 mₑ. At the edge's own wavevector, the next band lies 0.28 eV lower. Among the states within 0.1 eV of the edge, that vertical distance falls to about 0.07 eV.", "HSE06 puts the valence top at zone-boundary point k = (0.5, 0, −0.5), so the holes' masses may differ from these.", "The remaining notes are on the crystal's structure and ground state.", "Its volume ends 6% smaller than in the measured structure from which it began. The calculation leaves out thermal and zero-point expansion."], "on_the_method": {"known_error": "We have no test on bands as narrow as its electrons' and holes', whose masses depend strongly on the functional, and whose real carriers often hop as small polarons."}}, "run_times": {"this_property": ["r²SCAN+rVV10 single point with band energies, 6 runs (66 atoms, 18 k-points): from 11 s (bands at 1 k-point) to 2.2 min (bands at 320 k-points) on 16 vCPUs (Intel Xeon), summing to 7.3 min.", "BoltzTraP2, band interpolation and Boltzmann transport (66 atoms, 7 bands, 572 irreducible k-points): 6 s on 4 vCPUs (Intel Xeon).", "Together these used 1.9 vCPU-hours."]}}